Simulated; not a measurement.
{"step": "the O vacancy + H₂ → 2 H on its cations", "site": "a vacancy of O", "place": "1.2 Å into the amorphous InGaZnO₄ from interface 1, amorphous InGaZnO₄ under amorphous SiO₂", "stack": "amorphous SiO₂ on amorphous InGaZnO₄ (model 2)", "series": ["the reactions of one O vacancy (at O76, a vacancy of O) in a stack of amorphous SiO₂ on amorphous InGaZnO₄ (model 2), by the reagent", "the step the O vacancy + H₂ → 2 H on its cations, at the O vacancy of amorphous InGaZnO₄ in a stack of amorphous SiO₂ on amorphous InGaZnO₄ (model 2), by its depth at interface 1, amorphous InGaZnO₄ under amorphous SiO₂"], "model": "The clean cell has 245 atoms and is 11.0 × 11.0 Å in the plane. It repeats 14 Å of amorphous InGaZnO₄ and 13 Å of amorphous SiO₂, with no vacuum. The periodic stack has 14 Å of amorphous InGaZnO₄ and 13 Å of amorphous SiO₂, with two abrupt interfaces and no hydrogen. Both glasses were melted and quenched together, with walls to keep their cations from mixing, on the learned potential NEP89, and then annealed on the learned potential PET-MAD, while a restraint kept the layers from polarising along the normal. This one was chosen from 8 that r²SCAN relaxed, by their energies, gaps, built-in fields and odd coordinations. r²SCAN aged it by keeping whichever of 280 local disturbances lowered it, and relaxed its atoms and its period at a fixed area. It is one model of many possible local structures.", "method": "Plane-wave PAW DFT in our DFT code, with waves that fade out about a cutoff of 510 eV and end at 561, the one k-point (¼, ¼, ¼) and 0.01 eV of Gaussian smearing. A model of springs sketched routes for this step, with its possible partners and the sides from which they meet. A learned potential followed those, and proposed 2 routes. The meta-GGA r²SCAN took a single point at each one's top, and relaxed the ends of each, with all atoms free in a fixed lattice. It ran a climbing-image nudged elastic band of five inner images on 2 of them, and the one with about the lowest top is given, with a preference for the named bonds and for low ends. The screened hybrid HSE06 then relaxed that route's ends and band again. The values in the double range-separated hybrid HISS are single points on HSE06's structures. The values in r²SCAN+rVV10 and the GGA RPBE are single points on r²SCAN's structures. The periodic images of each stage's fitted dipole are removed by this study's own model of layered dielectrics. Every functional's start, top and end were solved with a search for lower electronic states. This is one step at one site of one model, and another mechanism can be lower. The energies have no vibrations, tunnelling or temperature.", "known_errors": "Against 10 measured activation energies of H₂'s reaction with dangling bonds and of the H's loss, with zero-point terms, HSE06 was 0.35 eV off on average (16% of their size). That missed our marks, but beat predicting no change between like cases. The others' mean misses were: HISS 0.36 eV (17%), r²SCAN 0.39 eV (18%). At the Si and Ge of a channel, its barriers counted from H₂ in the gas were on average 0.33 eV too low (21%), and its energies to free an H atom 0.48 eV too high (18%). Some of the measured barriers count from H₂ dissolved in the oxide, which could move that first error by 0.1 eV (6%) either way. Those are all in Si, SiGe, SiC or SiO₂, and no other material's, passivant's or step's energy was checked. In 162 cases drawn at random, a wider search from another seed found a top over 0.1 eV lower in r²SCAN for 11, by up to 1.05 eV (65% of its barrier). In 124 cases, VASP's r²SCAN barrier on the same structures differed by 0.01 eV on average (0.9%). A site alone was relaxed once from the clean stack's structure, with no search for lower forms. ", "notes": ["In HSE06 the program warned that an end may lie above its minimum, which would make the barrier from it too low.", "In r²SCAN another route's end, with the products placed otherwise, lies 0.18 eV under this one's, so the barrier from there is that much higher."], "conventions": "The reaction energy is the end's less the start's. Each is this route's own local minimum, with the reactants or the products side by side, and their lowest form can lie well under it. Atoms keep their numbers in the clean stack, but for added ones and the site's own H, which follow those, and z runs across the layers. Each near atom is given in one periodic image, so a bond may cross the cell's edge. An IAO charge is an atom's charge in our DFT code's intrinsic atomic orbitals.", "bonds_in_HSE06": {"broken": ["In24–O77", "Zn56–Zn58", "Zn59–O86", "H246–H247"], "formed": ["In24–H246", "In29–O98", "Zn56–O86", "Zn56–H247", "Zn58–H247", "Zn59–O77"]}, "barrier_eV": {"HSE06": 1.1, "HISS": 1.21, "r²SCAN": 1.09, "r²SCAN+rVV10": 1.14, "RPBE": 1.02}, "reverse_barrier_eV": {"HSE06": 0.93, "HISS": 1.22, "r²SCAN": 0.8, "r²SCAN+rVV10": 0.79, "RPBE": 0.46}, "reaction_energy_eV": {"HSE06": 0.18, "HISS": -0.01, "r²SCAN": 0.29, "r²SCAN+rVV10": 0.34, "RPBE": 0.56}, "eV over the neutral site alone and H₂ in the gas": {"start": {"HSE06": 0.23, "HISS": 0.15, "r²SCAN": 0.15, "r²SCAN+rVV10": 0.04, "RPBE": 0.53}, "top": {"HSE06": 1.33, "HISS": 1.37, "r²SCAN": 1.23, "r²SCAN+rVV10": 1.18, "RPBE": 1.55}, "end": {"HSE06": 0.4, "HISS": 0.15, "r²SCAN": 0.44, "r²SCAN+rVV10": 0.39, "RPBE": 1.1}}, "agreement_of_the_functionals": {"spread_of_the_barrier": "0.19 eV, or 17% of HSE06's barrier", "all_give_the_reaction_energy_one_sign": false}, "paths": {"HSE06": {"distance_along_it_angstrom": [0.0, 1.7, 4.23, 7.14, 9.89, 12.55, 15.26], "uncorrected_energy_eV": [0.0, 0.16, 0.57, 0.7, 1.1, 0.15, 0.18], "lengths_angstrom": {"In24–O77": [2.23, 2.98, 3.07, 3.1, 3.12, 3.76, 3.49], "In24–H246": [6.23, 5.71, 4.74, 3.57, 2.09, 1.74, 1.7], "In29–O98": [2.84, 2.53, 2.52, 2.86, 3.16, 2.81, 2.45], "Zn56–Zn58": [2.58, 3.04, 3.25, 4.03, 4.01, 3.3, 3.22], "Zn56–O86": [2.66, 2.06, 1.99, 1.9, 1.94, 1.99, 1.97], "Zn56–H246": [4.78, 5.11, 3.89, 2.9, 2.39, 3.05, 2.66], "Zn56–H247": [5.23, 5.53, 3.45, 2.52, 1.63, 1.71, 1.74], "Zn58–H247": [4.58, 4.78, 3.24, 2.55, 2.49, 1.69, 1.65], "Zn59–O77": [3.09, 2.16, 2.08, 2.05, 2.14, 2.01, 2.01], "Zn59–O86": [2.03, 2.43, 2.68, 2.78, 2.56, 3.07, 2.97], "H246–H247": [0.74, 0.74, 0.74, 0.74, 1.02, 2.27, 2.18]}}, "r²SCAN": {"distance_along_it_angstrom": [0.0, 1.72, 4.22, 6.93, 9.57, 11.72, 14.38], "uncorrected_energy_eV": [0.0, 0.2, 0.65, 0.8, 1.09, 0.33, 0.29], "lengths_angstrom": {"In24–O77": [2.26, 2.93, 3.02, 3.02, 3.06, 3.62, 3.46], "In24–H246": [6.17, 5.66, 4.67, 3.24, 2.12, 1.78, 1.71], "In29–O98": [2.83, 2.53, 2.52, 2.85, 3.23, 2.91, 2.45], "Zn56–Zn58": [2.63, 2.96, 3.29, 4.07, 4.0, 3.24, 3.2], "Zn56–O86": [2.33, 2.08, 1.99, 1.9, 1.94, 1.97, 1.96], "Zn56–H246": [4.97, 5.08, 3.78, 2.52, 2.39, 2.99, 2.7], "Zn56–H247": [5.48, 5.09, 3.18, 2.77, 1.61, 1.67, 1.72], "Zn58–H247": [4.65, 4.47, 2.98, 2.66, 2.51, 1.74, 1.66], "Zn59–O77": [3.04, 2.19, 2.09, 2.07, 2.17, 2.03, 2.01], "Zn59–O86": [2.07, 2.39, 2.65, 2.68, 2.52, 2.95, 2.96], "H246–H247": [0.74, 0.74, 0.74, 0.75, 1.0, 2.22, 2.16]}}}, "hydrogen's_vibrations_in_r²SCAN": {"moving_atoms_with_all_others_held": ["H246", "H247"], "harmonic_modes_per_cm": {"start": [175, 302, 357, 410, 477, 4441], "top": [120, 428, 761, 1025, 1187, 1674], "end": [442, 680, 815, 895, 1582, 1856], "H₂ in the gas": [4437]}, "note": "The top's unstable mode needs atoms that are held here, so it isn't among these, and the top's zero-point term keeps a mode too many.", "zero_point_energy_to_add_eV": {"barrier": {"H": -0.06, "D": -0.043}, "top_over_H₂_in_the_gas": {"H": 0.05, "D": 0.03}, "reverse_barrier": {"H": -0.067, "D": -0.047}, "reaction_energy": {"H": 0.007, "D": 0.005}}}, "rates": {"about": "Estimates as (kT/h) exp(−barrier/kT), with any zero-point term above, and with no entropy or tunnelling. They are for atoms that already lie as at that end, so the supply of a reactant isn't in them. A barrier under 0.15 eV has none, nor has a path with no top between its ends, or an end that is held or that lies over a dip. The isotope ratio is from the harmonic partition functions of the modes above. An error of 0.1 eV is a factor of 18 at 125 °C, and of 6 at 400 °C.", "forward at 125 °C": {"log10_per_second": {"HSE06": -0.2, "HISS": -1.6, "r²SCAN": -0.1, "r²SCAN+rVV10": -0.8, "RPBE": 0.8}, "spread_in_decades": 2.4, "rate_over_that_with_D_for_every_moving_H": 2.4}, "forward at 400 °C": {"log10_per_second": {"HSE06": 5.4, "HISS": 4.5, "r²SCAN": 5.4, "r²SCAN+rVV10": 5.1, "RPBE": 6.0}, "spread_in_decades": 1.5, "rate_over_that_with_D_for_every_moving_H": 1.8}, "reverse at 125 °C": {"log10_per_second": {"HSE06": 2.0, "HISS": -1.7, "r²SCAN": 3.6, "r²SCAN+rVV10": 3.8, "RPBE": 7.9}, "spread_in_decades": 9.6, "rate_over_that_with_D_for_every_moving_H": 1.4}, "reverse at 400 °C": {"log10_per_second": {"HSE06": 6.7, "HISS": 4.5, "r²SCAN": 7.7, "r²SCAN+rVV10": 7.7, "RPBE": 10.2}, "spread_in_decades": 5.7, "rate_over_that_with_D_for_every_moving_H": 1.2}}, "electrons_in_HSE06": {"gap of amorphous InGaZnO₄, eV": 2.62, "start": {"iao_charges": {"H246": 0.01, "H247": -0.01, "Zn58": 1.23, "Zn56": 1.15, "In24": 0.88}, "localised orbitals over the valence edge of amorphous InGaZnO₄": [{"eV": 1.01, "spin": "both", "filling": 1.0, "largest_shares": {"Zn56": 0.23, "Zn58": 0.21, "O77": 0.12, "In24": 0.09}}, {"eV": 4.44, "spin": "both", "filling": 0.0, "largest_shares": {"In24": 0.13, "In28": 0.07, "Zn56": 0.05, "Zn58": 0.04}}]}, "top": {"iao_charges": {"H246": -0.08, "H247": -0.33, "Zn58": 1.47, "Zn56": 1.44, "In24": 0.79}, "localised orbitals over the valence edge of amorphous InGaZnO₄": [{"eV": 1.55, "spin": "both", "filling": 1.0, "largest_shares": {"H247": 0.2, "In24": 0.16, "H246": 0.15, "O99": 0.08}}]}, "end": {"iao_charges": {"H246": -0.23, "H247": -0.55, "Zn58": 1.47, "Zn56": 1.49, "In24": 1.02}, "localised orbitals over the valence edge of amorphous InGaZnO₄": [{"eV": 0.17, "spin": "both", "filling": 1.0, "largest_shares": {"H246": 0.22, "H247": 0.18, "O77": 0.07, "In24": 0.06}}]}}, "ends_in_HSE06": {"start": [{"atom": "H246", "bonds_angstrom": {"H247": 0.741}}, {"atom": "H247", "bonds_angstrom": {"H246": 0.741}}, {"atom": "Zn58", "bonds_angstrom": {"O183": 1.989, "O180": 2.154, "O99": 2.263, "Zn56": 2.58}, "bond_angles_degrees": [78.4, 103.7, 105.1, 111.4, 119.3, 132.8]}, {"atom": "Zn56", "bonds_angstrom": {"O131": 1.997, "O233": 2.126, "Zn58": 2.58}, "bond_angles_degrees": [97.8, 111.0, 112.5]}, {"atom": "In24", "bonds_angstrom": {"O181": 2.151, "O79": 2.196, "O122": 2.224, "O77": 2.226, "O99": 2.23}}], "end": [{"atom": "H246", "bonds_angstrom": {"In24": 1.701}}, {"atom": "H247", "bonds_angstrom": {"Zn58": 1.647, "Zn56": 1.743}, "bond_angles_degrees": [143.6]}, {"atom": "Zn58", "bonds_angstrom": {"H247": 1.647, "O183": 1.933, "O180": 2.183, "O99": 2.186}, "bond_angles_degrees": [81.0, 93.5, 102.5, 104.3, 128.0, 142.0]}, {"atom": "Zn56", "bonds_angstrom": {"H247": 1.743, "O86": 1.967, "O131": 1.98, "O233": 2.066}, "bond_angles_degrees": [85.6, 99.1, 99.7, 107.8, 114.4, 146.5]}, {"atom": "In24", "bonds_angstrom": {"H246": 1.701, "O181": 2.042, "O79": 2.116, "O122": 2.246, "O99": 2.265}}]}, "near_atoms_in_HSE06_angstrom": {"start": {"H247": [1.48, -0.43, 4.3], "H246": [1.27, -0.98, 3.86], "Zn56": [0.01, -0.37, -0.71], "Zn58": [1.38, 1.61, 0.21], "O233": [-0.49, -1.78, 0.79], "O131": [1.15, -1.56, -1.84], "O113": [3.15, 0.25, -0.63], "In24": [-1.22, 2.54, -0.64], "Si157": [-1.73, -1.26, 1.72], "O186": [-2.83, -0.66, 0.67], "O204": [-1.11, -0.28, 2.88], "O77": [-0.54, 1.64, -2.56], "O86": [-1.41, -0.99, -2.88], "O120": [2.75, -1.99, 0.62], "O180": [2.22, 1.16, 2.14], "Ga6": [2.89, -1.53, -1.16], "O79": [-2.66, 2.12, 0.96], "In28": [3.54, -0.27, 1.4], "Ga12": [-2.19, 0.77, -3.04], "O122": [-3.02, 1.76, -1.69], "O99": [0.39, 3.63, 0.45], "Zn59": [-0.02, -0.84, -4.34], "O183": [2.73, 2.82, -0.62], "O134": [1.76, -3.01, 2.85], "Ga20": [0.74, -3.33, -2.3], "Ga11": [0.75, 2.43, -3.64], "Ga17": [3.77, 1.68, -1.73], "O212": [0.56, 4.17, -2.81], "O181": [-2.17, 4.34, -1.33], "Si158": [1.23, 4.45, 1.61], "O95": [-0.41, 0.82, 5.32], "O207": [3.98, -1.41, 3.26], "Si168": [3.28, -2.99, 3.24], "O118": [2.64, 2.09, 4.72], "In29": [-3.26, -4.97, -0.46], "O116": [1.55, -2.22, 6.41], "O182": [3.78, -0.56, 5.78], "O98": [-5.3, 5.09, 1.28]}, "top, those over 0.1 Å from the start": {"H247": [0.0, 0.0, 0.0], "H246": [-0.12, 1.0, -0.15], "Zn56": [-0.55, -1.23, -0.91], "Zn58": [1.35, 2.07, 0.34], "O233": [-0.69, -2.39, 0.79], "O131": [1.06, -1.58, -2.22], "O113": [2.88, 0.42, -0.7], "In24": [-1.25, 2.73, -0.47], "Si157": [-1.75, -1.69, 1.84], "O186": [-2.83, -0.95, 0.88], "O204": [-0.97, -0.7, 2.91], "O77": [-0.37, 1.06, -2.96], "O86": [-1.73, -1.15, -2.45], "O120": [2.61, -1.82, 0.45], "O180": [2.08, 1.33, 2.1], "Ga6": [2.73, -1.36, -1.33], "O79": [-2.76, 2.03, 1.01], "In28": [3.37, -0.15, 1.34], "Ga12": [-2.2, 0.7, -2.96], "O122": [-2.93, 1.8, -1.65], "O99": [0.42, 3.95, 0.61], "Zn59": [0.17, -0.67, -4.09], "O183": [2.81, 3.07, -0.49], "O134": [1.69, -2.61, 2.84], "Ga20": [0.8, -3.41, -2.51], "Ga17": [3.69, 1.74, -1.76], "O212": [0.47, 3.97, -2.62], "Si158": [1.05, 4.78, 1.88], "O95": [-0.37, 0.83, 5.17], "O207": [3.91, -1.2, 3.31], "Si168": [3.2, -2.76, 3.23], "O182": [4.04, -0.66, 5.9], "O98": [-5.74, 5.13, 1.38]}, "end, those over 0.1 Å from the start": {"H247": [0.56, 0.08, 0.21], "H246": [-0.33, 1.67, -0.97], "Zn56": [-0.34, -0.98, -0.84], "Zn58": [1.3, 1.55, 0.3], "O233": [-0.61, -2.15, 0.84], "O131": [1.15, -1.75, -1.89], "O113": [3.28, 0.11, -0.67], "In24": [-1.47, 2.85, -0.49], "Si157": [-1.73, -1.45, 1.8], "O186": [-2.76, -0.71, 0.79], "O204": [-0.97, -0.53, 2.94], "O77": [-0.39, 0.88, -3.17], "O86": [-1.77, -1.13, -2.18], "O180": [2.22, 1.12, 2.23], "Ga6": [2.87, -1.63, -1.15], "O79": [-2.83, 2.19, 1.0], "Ga12": [-2.21, 0.64, -2.9], "O99": [0.38, 3.5, 0.64], "Zn59": [0.1, -0.61, -4.42], "O183": [2.59, 2.66, -0.61], "Ga20": [0.82, -3.52, -2.32], "Ga11": [0.7, 2.28, -3.77], "O212": [0.26, 3.85, -2.69], "O181": [-2.36, 4.47, -1.35], "Si158": [1.25, 4.4, 1.71], "In29": [-3.53, -5.05, -0.31], "O98": [-5.3, 5.15, 1.18]}}, "other_routes_in_r²SCAN": ["Its top lies 0.01 eV under the given one's."], "run_times": ["r²SCAN relaxation in our DFT code (245 atoms): 64 s on 16 vCPUs (AMD EPYC).", "r²SCAN single point with a search for lower states in our DFT code, 5 runs (244 to 246 atoms): 119 to 153 s each on 16 vCPUs (AMD EPYC).", "sketches of the reaction's routes from a model of springs: 3 s on 2 vCPUs (Intel Xeon).", "searches for saddles and their ends with a learned potential, and not DFT (246 atoms): 153 s on one shared H100.", "r²SCAN single point in our DFT code, 2 runs (246 atoms): 38 to 48 s each on 16 vCPUs (AMD EPYC).", "r²SCAN relaxation of a reaction's end in our DFT code, 5 runs (244 to 246 atoms): 90 to 190 s each on 16 vCPUs (AMD EPYC).", "r²SCAN elastic band in our DFT code, 2 runs (246 atoms): 1,133 to 1,437 s each on 16 vCPUs (AMD EPYC).", "HSE06 relaxation in our DFT code (245 atoms): 499 s on 16 vCPUs (AMD EPYC).", "HSE06 single point with a search for lower states in our DFT code, 4 runs (244 to 246 atoms): 35 to 36 s each on one H200.", "HSE06 relaxation of a reaction's end in our DFT code, 3 runs (244 to 246 atoms): 15 to 27 s each on one H200.", "HSE06 elastic band in our DFT code (246 atoms): 193 s on one H100.", "HSE06 single point with a search for lower states in our DFT code (246 atoms): 39 s on one H100.", "HISS single point with a search for lower states in our DFT code, 4 runs (244 to 246 atoms): 51 to 72 s each on one H200.", "HISS single point with a search for lower states in our DFT code (246 atoms): 56 s on one H100.", "RPBE single point with a search for lower states in our DFT code, 5 runs (244 to 246 atoms): 82 to 105 s each on 16 vCPUs (AMD EPYC).", "r²SCAN+rVV10 single point with a search for lower states in our DFT code, 5 runs (244 to 246 atoms): 102 to 166 s each on 16 vCPUs (AMD EPYC).", "r²SCAN displacements of hydrogen in our DFT code, 3 runs (246 atoms): 309 to 340 s each on 16 vCPUs (AMD EPYC)."]}